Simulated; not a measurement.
{"formula": "La4YCu5", "space_group": "P4/mmm", "property": "optical response and colour of a metal", "method": {"name": "r²SCAN", "program": "dft", "known_error": "In our tests on 21 metals, its reflectance near 633 nm missed the measured one by 4 percentage points in the median, but by 19 to 28 in copper, TiN and AuAl₂, and in an earlier test by 38 in VN."}, "notes": ["The spectrum is that of independent particles, without local fields or spin–orbit coupling. The free electrons' damping isn't calculated, but taken as 0.1 eV. The transitions between bands are smeared by 0.1 eV, and their lifetimes, which would smooth peaks and dips, are left out.", "A reflectance is a flat surface's at normal incidence, and the colour is that of its mirror reflection in daylight. They and ε are means over polarisations. The film is free-standing and has that mean ε, and the sunlight is AM1.5G. The sphere is far smaller than the wavelength, and a value for a range is a mean over photon energy. The dip is the lowest clear local minimum from 390 to 750 nm, and its place is only rough.", "r²SCAN puts the filled d bands of Cu too high, so any transitions from them begin too low, in a true metal by some tenths of an eV. r²SCAN misplaces the f levels of La, so the transitions from or to them are unreliable.", "The lowest plasmon is taken as the first energy at which ε₁ rises through zero with an ε₂ under 2, or under 5 if that zero is sharp. The strongest peak of energy loss can lie far higher. Over 8 eV ε₁ often grazes zero, so the plasmon can be many eV wide, and another zero could have counted. Its energy hasn't been tested against measurement."], "values": {"unscreened_plasma_energy_of_free_electrons_eV": 4.9, "least_unscreened_plasma_energy_over_polarisations_eV": 4.16, "polarisation_of_plasmon_and_onset": "across c", "lowest_plasmon_eV": 11.52, "interband_onset_eV": null, "reflectance_percent": {"450 nm": 53, "550 nm": 47, "633 nm": 49, "650 nm": 51}, "permittivity_at_633_nm": {"ε1": -1.8, "ε2": 13}, "dip_in_reflectance": {"wavelength_nm": 560, "reflectance_percent": 47}, "interband_ε2": {"0.5 eV": 37, "0.75 eV": 29, "1 eV": 23, "1.25 eV": 19, "1.5 eV": 15, "2 eV": 12, "3 eV": 8.8, "5 eV": 8.0}, "plasmonic_quality_−ε1/ε2_at_633_nm": 0.15, "colour_CIELAB": {"L*": 75, "a*": 1, "b*": -4, "C*": 5}, "sunlight_absorbed_by_an_opaque_piece_percent": 41, "daylight_through_a_10_nm_film_percent": 32, "width_of_hyperbolic_range_eV": 0.0, "absorption_of_a_small_sphere_in_water_um2_per_um3": {"400 to 700 nm": 22, "700 to 1350 nm": 7.6}, "mean_interband_ε2_from_800_to_2500_nm": 24}, "structure": {"cell": {"a": 3.599, "c": 18.157}, "sites": [["La", "2g", 0, 0, 0.1945], ["La", "2g", 0, 0, 0.3984], ["Y", "1a", 0, 0, 0], ["Cu", "1d", 0.5, 0.5, 0.5], ["Cu", "2h", 0.5, 0.5, 0.0854], ["Cu", "2h", 0.5, 0.5, 0.2969]], "relaxed_in": "r²SCAN", "starting_structure": "a calculated one from the Alexandria database"}, "ground_state": {"method": "r²SCAN", "program": "dft", "energy_above_hull_meV_per_atom": 49, "magnetic_order": "none"}, "notes_on_the_results": {"notes": ["The free electrons' plasma energy is 4.90 eV (5.2 across c and 4.2 along c). The plasmon is given for light polarised across c, where the crystal conducts best. That polarisation's ε₁ first rises through zero at 2.16 eV, but with an ε₂ of 13 that is too damped to count as a plasmon. The lowest zero that is sharp, or has little loss, is the plasmon at 11.52 eV.", "Up to 8 eV, the mean ε₂ of the transitions between bands has local peaks of 16 at 2.5 eV and 9.7 at 4.5 eV. For light polarised across c, the ε₂ of the transitions between bands is already over 1 at 0.3 eV, the lowest energy that is looked at, so no onset is given. A clear window, in which it stays under 1 just above the plasmon, is looked for only where the plasmon lies under 5 eV.", "Between 0.5 and 5 eV, a small sphere of it in water absorbs with its most prominent peak at 4.04 eV, where its cross-section for each volume is 49 μm² per μm³ and ε is −0.26 + 7.4i for the polarisation that absorbs most. By 5 eV that cross-section has risen further, to 65. The sphere's plasmon needs ε₁ near −3.5 and a small ε₂.", "From 2.16 eV to 2.37 eV, ε₁ is negative for one polarisation and positive for another, and that is the widest of several such stretches. But to count as hyperbolic it has to be larger in size than ε₂ in both, and no such range is 0.05 eV wide. Within that stretch it comes nearest at 2.20 eV, where ε is 0.23 + 13i across c and −0.22 + 13i along c."]}, "run_times": {"this_property": ["r²SCAN single point with independent-particle optics (10 atoms, 288 k-points, 198 bands, k·p interpolation between the k-points): 87 s on 4 vCPUs (AMD EPYC)."]}}